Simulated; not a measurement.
{"formula": "Na2CrCl4", "space_group": "P2_1/c", "property": "electric field gradients and quadrupole couplings", "method": {"name": "r²SCAN+U (U = 1 eV on Cr)", "program": "dft", "known_error": "In our tests on 74 crystals, none a known magnet or with a U, 83 quadrupole couplings lay typically 10% from the measured ones, but small ones can be far off, and in four salts with nearly degenerate d orbitals Fe's Mössbauer splittings were mostly 1.6 to 3 times too large."}, "notes": ["The gradients are for atoms at rest. Vzz is the tensor's principal value of largest size. A coupling is the size of eQVzz/h, for the isotope's tabulated quadrupole moment Q (Stone, IAEA, INDC(NDS)-0833, 2021). A site's number counts its element's sites in the structure's order.", "The gradients are those of the magnetic state, whose order, uneven filling of the orbitals or slight distortion can give a site a gradient or an asymmetry that the structure's symmetry forbids. Where it makes a site's atoms differ, the largest is given. An NQR line leaves out the hyperfine field of that order, which would split it.", "The remaining notes are on the crystal's structure and ground state.", "In our tests on five chlorides and bromides, the gap in r²SCAN with a U was up to 1.5 eV too narrow.", "r²SCAN+U can choose the wrong magnetic order, or give one to a crystal that really has none."], "caution": "The crystal's structure or ground state is in some doubt; see the notes after the results.", "values": {"sites": {"Na": {"Vzz_1e21_V_per_m2": -0.51, "asymmetry": 0.25, "isotope": "23Na", "quadrupole_coupling_size_MHz": 1.28, "highest_NQR_line_MHz": 0.646}, "Cr": {"Vzz_1e21_V_per_m2": -5.37, "asymmetry": 0.08, "isotope": "53Cr", "quadrupole_coupling_size_MHz": 19.5, "highest_NQR_line_MHz": 9.75}, "Cl1": {"Vzz_1e21_V_per_m2": 5.68, "asymmetry": 0.22, "Vzz_axis": "towards a neighbouring Cr", "isotope": "35Cl", "quadrupole_coupling_size_MHz": 11.2, "highest_NQR_line_MHz": 5.65}, "Cl2": {"Vzz_1e21_V_per_m2": 6.43, "asymmetry": 0.46, "Vzz_axis": "towards a neighbouring Cr", "isotope": "35Cl", "quadrupole_coupling_size_MHz": 12.7, "highest_NQR_line_MHz": 6.56}}}, "structure": {"cell": {"a": 3.948, "b": 11.529, "c": 6.939, "beta": 92.33}, "sites": [["Na", "4e", 0.4845, 0.1816, 0.5941], ["Cr", "2a", 0, 0, 0], ["Cl", "4e", 0.0106, 0.6963, 0.6158], ["Cl", "4e", 0.44, 0.0473, 0.2421]], "relaxed_in": "r²SCAN+U (U = 1 eV on Cr)", "starting_structure": "a measured one from the Crystallography Open Database"}, "ground_state": {"method": "r²SCAN+U", "program": "dft", "energy_above_hull_meV_per_atom": 4, "magnetic_order": "antiferromagnetic"}, "notes_on_the_results": {"notes": ["By Löwdin's projections, Cl1's p orbital along the axis of Vzz holds 1.81 electrons, and the two across it 1.93 each on average; Cl2's p orbital along the axis of Vzz holds 1.81 electrons, and the two across it 1.92 each on average. These counts move charge from anions to cations, so they compare only between sites with like neighbours, and to about 0.03 electron. In our tests an imbalance of under 0.2 electron followed the gradient poorly.", "The remaining notes are on the crystal's structure and ground state.", "The electrons with a U may settle in several states, and this is the lowest that a search found in this cell."]}, "run_times": {"this_property": ["r²SCAN+U single point with electric field gradients (28 atoms, 72 k-points, spin-polarised): 33 s on 16 vCPUs (AMD EPYC).", "r²SCAN+U single point (28 atoms, 72 k-points, spin-polarised): 41 s on 16 vCPUs (AMD EPYC).", "Together these used 20 vCPU-minutes."]}}